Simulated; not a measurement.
{"property": "capture of carriers at a defect's level", "host": "wurtzite AlN", "formula": "AlN", "space_group": "P6_3mc", "defect": "Ca on a site of Al next to Ca on a site of Al", "symbol": "Ca_Al–Ca_Al", "level": "(0/-1)", "series": ["Capture at the levels of Ca_Al–Ca_Al in wurtzite AlN", "Capture at the (0/-1) level of Ca_Al in wurtzite AlN, alone and with a neighbouring defect"], "method": "Every value is calculated by DFT, and not measured, in our plane-wave PAW DFT code. Each is under its method's name: the screened hybrid HSE06; DD-r²SCAN, which is r²SCAN with a share of 1/ε∞ = 0.236 of unscreened exact exchange; the middle-range hybrid HISS; or plain r²SCAN, whose gap is too narrow. The cell has 160 sites, on r²SCAN's lattice, with one mean-value k-point and smooth cutoffs centred on 480 eV (HSE06 and HISS) and 510 eV (DD-r²SCAN and r²SCAN). Each charge's start came from a search of many sites, shapes and spins in r²SCAN and HSE06, on an earlier build. HSE06 relaxed those starts. To find two states that a downhill path joins, one charge's structure is then given the other charge and relaxed. Each method relaxed both states at those spins, and followed each along the line through the minima, with closed shells kept unpolarised. Lower electronic states were searched for at both minima's structures, and not at the other points. The points take a looser SCF tolerance than the default, which moved a test's energy by under 0.2 meV. Where the carrier leaves its orbital on the defect, the difference of the two curves is extended as a straight line. Levels have Kumagai and Oba's correction (Phys. Rev. B 89, 195205), and count from that method's own band edges. The ions beyond the cell are added, as a second vibration that a point charge displaces, to the relaxation energies, Huang–Rhys factors, light, barriers and cross-sections. Cross-sections follow Alkauskas, Yan and Van de Walle (Phys. Rev. B 90, 075202), on each method's anharmonic curves. All take HSE06's electron–phonon coupling with the bands within 26 meV of the edge, uncorrected for the cell's charge, and a point charge's Sommerfeld factor at HSE06's harmonic mean mass. That analysis is by our own code. There is no spin–orbit coupling, dispersion term, vibrational entropy or narrowing of the gap by vibrations.", "lab_check": {"result": "This kind missed most of the marks that were set before it was compared with measurements. Only its levels passed. The figures are HSE06's, mostly for Si, Ge and GaN, and no gate oxide or silicon nitride was checked.", "levels": "Passed in HSE06 and DD-r²SCAN, and missed in the other two. 55 of 57 were found, and missed by 0.13 eV on average (10% of the gap), and by up to 0.67. DD-r²SCAN's missed by 0.13, HISS's by 0.18 and r²SCAN's by 0.28. Differences within a host missed by 0.14 eV, which is 90% of their mean size, though those over 0.2 eV had the right sign in 93% of pairs. The only three in oxides (Ga₂O₃ and ZnO) were all about 0.4 eV too shallow (34 to 71% of their depth). HSE06's gaps of GaN and AlN are 8% too narrow, and the other hybrids' 5 to 16% too wide. Oxides' gaps may be further off.", "relaxation_energies": "Missed. 20 were too large by 0.17 eV on average (53% of the measured mean), as an offset and not a factor, and the other hybrids' were larger still. In GaN about 0.07 eV of that comes from how the measured ones are defined. Changes within a host were good to 28%, and those over 0.1 eV had the right sign in 96% of pairs. Ten phonon energies were 37% too low, largely as they leave out the ions beyond the cell.", "light": "Missed. All 16 energies were too low, by 0.45 eV on average (17%; DD-r²SCAN's missed by 12% and HISS's by 11%) and by up to 1.3 in ZnO, though changes over 0.2 eV within a host all had the right sign. Ten widths in GaN were within 11% on average, but their order was unreliable.", "cross_sections": "Missed badly. 30 of 44 got a value. The 16 that release under three times their relaxation energy were off by a median factor of 10, and by up to 10⁵. The other 14 were off by a median factor of about 6,000, and by up to 10¹⁰ or more, nearly all too low, as were all 7 at attractive centres.", "barriers": "Missed. The cross-sections' own had a value for only 11, which missed by 0.02 eV on average, or as much as their size. Of the 16 classical barriers on the curves, 8 were under 0.1 eV, and the rest were 0.12 to 2.3 eV. So a high barrier or a small cross-section here doesn't show that the real capture is slow."}, "known_error": "A random sample, of 69 levels of 25 defects, was repeated in HSE06 in a cell about twice as large, at one k-point. In gaps over 2 eV the levels moved by 0.3% of the gap on average, the relaxation energies by 1.5% of their mean and the barriers by 5% of theirs. In narrower gaps those were 1.3%, 7% and 27%, the last mostly in a few cases. Cross-sections typically moved under twofold, but at worst by over 10⁵ (in Ge). By the later, fuller set of those repeats, about one in nine distances between the minima, and one in seven Huang–Rhys factors, moved by 10% or more. Searching 26 crossings in all coordinates changed their barriers by about 20% of their mean, and lowered 5 by over 0.1 eV. In a small cell, VASP's HSE06 repeated 172 sums of the two relaxation energies to 0.3% of their mean in the wider gaps, and to 0.5% in the narrower. In one more it ended in another electronic state, and was 55% higher. A barrier that rests on an extended curve is rough. Searching 61 defects again, with three times the random moves, found a lower state at 7 of their 183 stable charges (4%).", "definitions": "Q is the mass-weighted distance along the straight line from the higher charge's minimum (x = 0) to the lower's (x = 1). A charge's relaxation energy is its energy at the other's structure above its own minimum. Its phonon energy is from the cell's curvature along Q about that minimum, and its Huang–Rhys factor counts the phonons in its relaxation. A barrier on the curves is the least classical energy at which the two states meet, with the carrier at its band's edge. Tunnelling or a crossing off the line can make a real activation energy far lower, and a repulsive centre's field adds to it. Marcus's is (released − λ)²/4λ, for the mean relaxation energy λ, where the two are within twofold. A capture is inverted if it releases more than the final charge's relaxation energy. Light's energies are vertical ones, between the level and that band's edge. They're given where they lie in the gap and both charges keep the carrier on the defect, and don't show that it glows. A width is at half height, for a Gaussian. It takes one vibration along the line for all those in the cell, and so is narrower than they would give wherever soft and stiff ones both take part. A cross-section is for direct capture by many phonons alone, into one final structure, and is the coefficient over √(3kT/m), with the density-of-states mass. It leaves out capture through excited or hydrogen-like states, other vibrations, Auger capture and light, so a real one can be far larger. The carrier is taken to be in its band, though many oxides trap holes by themselves. A host's atom between the sites, with an empty site beside it, has sometimes just swung aside by about 1 Å, with its bonds whole. A small v is a vacancy.", "notes_with_values_in_HSE06_unless_they_name_another_method": ["Some of these results are doubtful; see the notes after them."], "band_gap_eV": {"HSE06": 5.59, "DD-r²SCAN": 6.65, "HISS": 6.62, "r²SCAN": 4.91}, "level_above_valence_band_eV": {"HSE06": 1.0, "DD-r²SCAN": 1.53, "HISS": 1.43, "r²SCAN": 0.59}, "distance_between_the_minima_u½Å": {"HSE06": 1.69, "DD-r²SCAN": 1.68, "HISS": 1.68, "r²SCAN": 1.54}, "longest_move_of_an_atom_Å": {"HSE06": 0.15, "DD-r²SCAN": 0.14, "HISS": 0.15, "r²SCAN": 0.15}, "part_of_each_relaxation_energy_from_ions_beyond_the_cell_eV": 0.2, "states": [{"charge": 0, "net_spin_μB": 2, "structure_in_HSE06": "One Ca lies on a 4-fold site of Al, with 4 N at 2.18 to 2.25 Å. One Ca lies on a 4-fold site of Al, with 5 N at 2.16 to 2.70 Å. Those two atoms are 3.18 Å apart.", "relaxation_energy_eV": {"HSE06": 0.66, "DD-r²SCAN": 0.82, "HISS": 0.9, "r²SCAN": 0.38}, "phonon_energy_meV": {"HSE06": 40, "DD-r²SCAN": 44, "HISS": 45, "r²SCAN": 32}, "Huang_Rhys_factor": {"HSE06": 13.0, "DD-r²SCAN": 16.0, "HISS": 17.0, "r²SCAN": 7.4}}, {"charge": -1, "net_spin_μB": 1, "structure_in_HSE06": "One Ca lies on a 4-fold site of Al, with 4 N at 2.18 to 2.24 Å. One Ca lies on a 4-fold site of Al, with 5 N at 2.17 to 2.82 Å. Those two atoms are 3.11 Å apart.", "relaxation_energy_eV": {"HSE06": 0.83, "DD-r²SCAN": 0.9, "HISS": 0.95, "r²SCAN": 0.61}, "phonon_energy_meV": {"HSE06": 44, "DD-r²SCAN": 47, "HISS": 49, "r²SCAN": 39}, "Huang_Rhys_factor": {"HSE06": 16.0, "DD-r²SCAN": 17.0, "HISS": 17.0, "r²SCAN": 12.0}}], "electron_capture": {"reaction": "Ca_Al–Ca_Al(0) + e⁻ → Ca_Al–Ca_Al(-1)", "centre": "neutral", "energy_released_eV": {"HSE06": 4.6, "DD-r²SCAN": 5.12, "HISS": 5.19, "r²SCAN": 4.31}, "barrier_rests_on_an_extended_curve_in": "HSE06, DD-r²SCAN, HISS and r²SCAN", "barrier_on_the_curves_eV": {"HSE06": "over 2.5", "DD-r²SCAN": "over 2.5", "HISS": "over 2.5", "r²SCAN": "over 2.5"}, "Marcus's_barrier_eV": {"HSE06": "over 2.5", "DD-r²SCAN": "over 2.5", "HISS": "over 2.5", "r²SCAN": "over 2.5"}, "emitted_light_eV": {"HSE06": 3.77, "DD-r²SCAN": 4.21, "HISS": 4.24, "r²SCAN": 3.71}, "its_width_at_0_K_eV": {"HSE06": 0.52, "DD-r²SCAN": 0.55, "HISS": 0.56, "r²SCAN": 0.46}, "absorbed_light_that_frees_the_carrier_eV": {"HSE06": 5.26, "DD-r²SCAN": 5.94, "HISS": 6.1, "r²SCAN": 4.69}, "doubts_on_the_cross_section": "In HSE06 the capture releases over three times its relaxation energy, where one vibration gives far too little, and other routes usually take over.", "direct_multiphonon_cross_section_at_300_K_cm²": {"HSE06": "under 1e-24", "DD-r²SCAN": "under 1e-24", "HISS": "under 1e-24", "r²SCAN": "under 1e-24"}, "in_HSE06": {"coupling_eV_per_u½Å": 0.0046, "coupling_taken_at": "Ca_Al–Ca_Al(0)", "Sommerfeld_factor_at_300_K": 1.0}}, "hole_capture": {"reaction": "Ca_Al–Ca_Al(-1) + h⁺ → Ca_Al–Ca_Al(0)", "centre": "attractive", "energy_released_eV": {"HSE06": 1.0, "DD-r²SCAN": 1.53, "HISS": 1.43, "r²SCAN": 0.59}, "barrier_rests_on_an_extended_curve_in": "HSE06, DD-r²SCAN, HISS and r²SCAN", "barrier_on_the_curves_eV": {"HSE06": 0.04, "DD-r²SCAN": 0.21, "HISS": 0.09, "r²SCAN": 0.05}, "Marcus's_barrier_eV": {"HSE06": 0.02, "DD-r²SCAN": 0.13, "HISS": 0.07, "r²SCAN": 0.0}, "emitted_light_eV": {"HSE06": 0.34, "DD-r²SCAN": 0.71, "HISS": 0.52, "r²SCAN": 0.21}, "its_width_at_0_K_eV": {"DD-r²SCAN": 0.48}, "absorbed_light_that_frees_the_carrier_eV": {"HSE06": 1.83, "DD-r²SCAN": 2.44, "HISS": 2.38, "r²SCAN": 1.2}, "doubts_on_the_cross_section": "A value over 2.7e-14 cm² passes what s-wave scattering allows at 300 K, so it only shows that the capture is very fast.", "direct_multiphonon_cross_section_at_300_K_cm²": {"HSE06": 3.6e-14, "DD-r²SCAN": 1.8e-15, "HISS": 1.2e-14, "r²SCAN": 3.5e-14}, "its_range_among_the_hybrids_in_decades": 1.3, "in_HSE06": {"coupling_eV_per_u½Å": 0.023, "coupling_taken_at": "Ca_Al–Ca_Al(0)", "Sommerfeld_factor_at_300_K": 16.0, "coefficient_at_300_K_cm³_per_s": 3.3e-07, "cross_section_cm²": {"150 K": 6.4e-14, "450 K": 2.7e-14}, "its_activation_energy_near_300_K_eV": -0.02}}, "agreement_between_methods": {"the_level_lies": {"in the gap's lower half": "HSE06, DD-r²SCAN, HISS and r²SCAN"}, "the_lower_barrier_on_the_curves_is": {"the hole's": "HSE06, DD-r²SCAN, HISS and r²SCAN"}, "the_electron's_capture_is": {"inverted": "HSE06, DD-r²SCAN, HISS and r²SCAN"}, "the_hole's_capture_is": {"inverted": "HSE06, DD-r²SCAN, HISS and r²SCAN"}, "range_of_λ_among_the_hybrids_as_percent_of_its_mean": 22}, "atoms_in_HSE06": {"orbital_that_takes_the_carrier": "By Löwdin's projections at x = 0.5 and one k-point, which can make like atoms differ, it has 61% on N5 (mostly p) and 7% on N10 (mostly p), and 4% on the half of the atoms that is furthest from the defect.", "bonds_and_near_distances_that_change_most_Å_from_0_to_-1": ["N8–Ca2 2.697 → 2.817", "Al1–N5 1.947 → 1.839", "Al3–N5 1.900 → 1.821", "N5–Al2 1.899 → 1.823", "N9–Al2 1.866 → 1.904", "N3–Ca1 2.974 → 3.010"], "columns": "atom | place at x = 0, in Å from the defect's middle | move to x = 1, in Å | moments at x = 0 and 1, in μB | Bader charges likewise", "nearest_atoms": ["Ca1 | 0.80 -0.42 1.31 | 0.03 -0.04 0.02 | 0.07 0.06 | 1.44 1.44", "Ca2 | -0.80 0.42 -1.31 | 0.09 0.04 0.10 | 0.09 0.03 | 1.43 1.43", "N1 | -0.69 2.53 -1.73 | -0.01 0.04 -0.01 | 0.02 0.00 | -2.37 -2.39", "N2 | 2.66 0.58 0.76 | 0.00 0.00 -0.01 | 0.01 0.01 | -2.38 -2.39", "N3 | 1.10 -0.60 -1.64 | 0.03 -0.03 -0.02 | 0.01 0.00 | -2.38 -2.39", "N4 | 0.86 -2.54 0.76 | 0.00 -0.03 -0.01 | 0.01 0.01 | -2.39 -2.39", "N5 | -2.64 -0.68 -1.79 | 0.12 0.07 0.05 | 0.64 0.00 | -1.80 -2.39", "N6 | -1.09 0.66 0.93 | 0.04 0.00 0.09 | 0.67 0.67 | -1.70 -1.70", "N7 | 0.84 -0.45 3.56 | 0.00 0.00 0.01 | 0.01 0.01 | -2.40 -2.40", "N8 | -0.69 0.43 -4.01 | 0.01 0.01 -0.02 | 0.01 0.00 | -2.46 -2.47", "Al1 | -2.32 -0.51 -3.70 | 0.01 0.01 0.14 | 0.02 0.00 | 2.48 2.48", "Al2 | -3.93 0.48 -1.02 | 0.07 -0.06 -0.05 | 0.02 0.00 | 2.48 2.48", "Al3 | -2.28 -2.39 -1.02 | -0.01 0.09 -0.04 | 0.02 0.00 | 2.48 2.48", "N9 | -3.78 2.23 -1.63 | -0.01 0.00 0.00 | 0.00 0.00 | -2.48 -2.49", "N10 | -5.38 -0.47 -1.66 | -0.02 0.01 0.01 | 0.06 0.00 | -2.44 -2.49"]}, "curves_in_HSE06": {"columns": "x | Q in u½Å | the cell's energy in eV above its own minimum, of Ca_Al–Ca_Al(0) | of Ca_Al–Ca_Al(-1). Brackets mark a point that the curve leaves out, as one charge's electrons are changing their state there or before it, and a dash one that wasn't obtained.", "points": ["-2.19 | -3.71 | 2.588 | –", "-1.59 | -2.70 | 1.392 | –", "-1.04 | -1.76 | 0.597 | –", "-0.51 | -0.86 | 0.144 | (1.261)", "0.00 | 0.00 | 0.000 | 0.628", "0.25 | 0.42 | 0.034 | 0.358", "0.50 | 0.85 | 0.135 | 0.161", "0.75 | 1.27 | 0.289 | 0.041", "1.00 | 1.69 | (0.460) | 0.000", "1.47 | 2.48 | (0.677) | 0.145", "1.94 | 3.29 | – | 0.606", "2.43 | 4.11 | – | 1.406", "2.93 | 4.96 | – | 2.605"]}, "repeats": {"HSE06_in_72_sites_at_one_k_point": {"level_above_valence_band_eV": 0.99, "distance_u½Å": 1.56, "relaxation_energies_eV": [0.68, 0.82], "barriers_eV": {"electron": "over 2.5", "hole": 0.03}}, "HSE06_in_320_sites_at_one_k_point": {"level_above_valence_band_eV": 0.94, "distance_u½Å": 1.74, "relaxation_energies_eV": [0.65, 0.83], "barriers_eV": {"electron": "over 2.5", "hole": 0.02}, "cross_sections_at_300_K_cm²": {"electron": "under 1e-24", "hole": 7.4e-14}}}, "host_crystal": {"primitive_cell_Å": ["3.1071 0.0000 0.0000", "-1.5536 2.6908 0.0000", "0.0000 0.0000 4.9789"], "supercell_matrix": [[-4, 0, 0], [1, -2, 2], [2, 5, 0]], "nearest_image_Å": 12.4, "means_over_directions_in_r²SCAN": {"optical_permittivity": 4.24, "static_permittivity": 8.23, "mean_longitudinal_optical_phonon_meV": 113}, "masses_of_one_band_and_valley_in_HSE06": {"electron": {"density_of_states": 0.3, "harmonic_mean": 0.3}, "hole": {"density_of_states": 1.6, "harmonic_mean": 0.64}}}, "notes_on_the_results": {"notes_with_values_in_HSE06_unless_they_name_another_method": ["In HSE06 the carrier changes its orbital on the defect between the minima. The curves keep to one orbital, so barriers beyond that change are less sure."]}, "run_times": ["HSE06 relaxation and search for lower electronic states in our DFT code, 3 runs (160 atoms): 23 to 26 s each on one H100.", "HSE06 in our DFT code: both charges' relaxations, the points of both curves, and the searches for lower electronic states, 3 runs (72 to 320 atoms): 88 to 485 s each on one H100.", "HSE06 relaxation of the perfect supercell, and band edges in the primitive cell, in our DFT code, 3 runs (72 to 320 atoms): 11 to 24 s each on one H200.", "HSE06 electron–phonon couplings with the band edges in our DFT code, 2 runs (160 to 320 atoms): 117 to 348 s each on one H100.", "DD-r²SCAN in our DFT code: both charges' relaxations, the points of both curves, and the searches for lower electronic states (160 atoms): 183 s on one H100.", "DD-r²SCAN relaxation of the perfect supercell, and band edges in the primitive cell, in our DFT code (160 atoms): 17 s on one H200.", "HISS in our DFT code: both charges' relaxations, the points of both curves, and the searches for lower electronic states (160 atoms): 276 s on one H100.", "HISS relaxation of the perfect supercell, and band edges in the primitive cell, in our DFT code (160 atoms): 34 s on one H200.", "r²SCAN in our DFT code: both charges' relaxations, the points of both curves, and the searches for lower electronic states (160 atoms): 728 s on 32 vCPUs (AMD EPYC 9755).", "r²SCAN relaxation of the perfect supercell, and band edges in the primitive cell, in our DFT code (160 atoms): 12 s on one H200.", "two points in the RPA on HSE06's orbitals in our DFT code, in the small cell, 2 runs (72 atoms): 131 to 132 s each on one H100."]}